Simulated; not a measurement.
{"formula": "Sr4HfZr3O12", "space_group": "P-1", "property": "spin–orbit splittings at the band edges", "method": {"name": "r²SCAN with spin–orbit coupling", "program": "dft", "known_error": "In our tests on 11 semiconductors with no atom heavier than tellurium, r²SCAN's split-off energies were typically 5% under the measured ones (in Carrier and Wei, arXiv:cond-mat/0403409), while its gaps are usually too narrow, and its spin splittings have had only one test against measurement (Sakano et al., arXiv:1205.3005)."}, "notes": ["The bands, and so the gap, were made self-consistent with spin–orbit coupling, with no atom moved.", "The crystal has an inversion, which with time reversal keeps every level twofold, so no band's spins are split.", "Coordinates of k are in the reciprocal axes of the conventional cell.", "The remaining notes are on the crystal's structure and ground state.", "The gap in r²SCAN is typically 20 to 30% too narrow, by our tests."], "caution": "Some of these results are doubtful; see the notes after them.", "values": {"r²SCAN_gap_without_the_coupling_eV": 4.37, "r²SCAN_gap_with_the_coupling_eV": 4.35, "valence_top_at": "near k = (0.12, −0.02, 0.08)", "conduction_bottom_at": "Γ", "valence_spin_splitting_meV": 0, "valence_spin_splitting_coefficient_α_eV_Å": 0, "conduction_spin_splitting_meV": 0, "conduction_spin_splitting_coefficient_α_eV_Å": 0}, "structure": {"cell": {"a": 5.787, "b": 5.829, "c": 8.198, "alpha": 89.99, "beta": 89.99, "gamma": 90}, "sites": [["Sr", "2i", 0.0065, 0.5296, 0.7507], ["Sr", "2i", 0.4936, 0.0294, 0.7507], ["Hf", "1a", 0, 0, 0], ["Zr", "1b", 0, 0, 0.5], ["Zr", "1e", 0.5, 0.5, 0], ["Zr", "1h", 0.5, 0.5, 0.5], ["O", "2i", 0.0727, 0.0174, 0.2489], ["O", "2i", 0.2135, 0.2862, 0.5385], ["O", "2i", 0.2158, 0.2821, 0.9617], ["O", "2i", 0.2821, 0.784, 0.9615], ["O", "2i", 0.2864, 0.7863, 0.5389], ["O", "2i", 0.4265, 0.5181, 0.2498]], "relaxed_in": "r²SCAN", "starting_structure": "a guess, made by putting other elements into another crystal's structure, and relaxing or resizing it with learned potentials"}, "ground_state": {"method": "r²SCAN", "program": "dft", "energy_above_hull_meV_per_atom": 0, "magnetic_order": "none"}, "notes_on_the_results": {"notes": ["Without the coupling, the conduction edge at Γ has three levels within 114 meV. With it, the second pair of levels there lies 67 meV higher than the first, and the third 157 meV higher. The closest fit to one threefold level has a split-off energy of 96 meV, with the reverse of the coupling's sign in p orbitals. That doesn't count as a value, since unrelated levels can fit an energy so far under their spread by chance.", "Without the coupling, the valence edge isn't a threefold level that lies clear of the other bands, so it gets no split-off energy."]}, "run_times": {"this_property": ["r²SCAN+SOC single point with band energies (20 atoms, 36 k-points, with a search for the band edges over many further k-points): 24 s on 16 vCPUs (AMD EPYC)."]}}